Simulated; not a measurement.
{"formula": "Ag2In2Te3Se", "space_group": "C2", "property": "Pockels effect", "method": {"name": "r²SCAN perturbation theory for χ⁽²⁾, the Raman tensors and the Born charges, and r²SCAN+rVV10 finite displacements for the vibrations at Γ, in a clamped cell at 0 K and at low optical frequency", "program": "The DFT code, with our own scripts for combining those by Veithen, Gonze and Ghosez's formula", "known_error": "The error of these figures isn't known, since our tests against measurement counted no such run."}, "notes": ["The values leave out spin–orbit coupling.", "The remaining notes are on the crystal's structure and ground state.", "r²SCAN+rVV10 puts Cu's and Ag's filled d levels too high, so such a compound's gap is typically 0.6 to 1.1 eV too narrow, and can close.", "With spin–orbit coupling a gap in r²SCAN+rVV10 is usually too narrow, so it needn't be nearer the real one than the gap without."], "caution": "Some of these results are doubtful; see the notes after them.", "values": {"largest_r_pm_per_V": null, "largest_n3r_pm_per_V": null, "largest_n3r_over_the_permittivity_along_the_field_pm_per_V": null}, "structure": {"cell": {"a": 13.973, "b": 6.412, "c": 6.362, "beta": 116.46}, "sites": [["Ag", "4c", 0.1181, 0, 0.8545], ["In", "4c", 0.1224, 0.4795, 0.381], ["Te", "2a", 0, 0.7389, 0], ["Te", "4c", 0.2502, 0.7359, 0.7578], ["Se", "2b", 0, 0.2462, 0.5]], "relaxed_in": "r²SCAN+rVV10", "starting_structure": "a calculated one from the Open Quantum Materials Database"}, "ground_state": {"method": "r²SCAN+rVV10", "program": "dft", "energy_above_hull_meV_per_atom": 6, "magnetic_order": "none"}, "notes_on_the_results": {"notes": ["This run failed a check, so its figures are only in these notes, as calculated, and aren't given as values. In r²SCAN+rVV10 the least direct gap is only 0.49 eV, under our limit of 0.7 eV, below which a response of third order depends strongly on the gap, and may not be converged.", "The electrons' response keeps r²SCAN's own gap, which is about 0.5 eV on its k-mesh, though a mesh can miss the band edges. The cell is clamped, as above its acoustic resonances, so the part that a piezoelectric strain adds is left out.", "r in pm/V, with its electrons' and its ions' parts in brackets, and x along a, y along b and z normal to both: r₃₂ = −6.00 (−5.20, −0.81), r₄₃ = −5.93 (−5.22, −0.71), r₁₂ = +5.63 (+4.82, +0.81), r₆₃ = −5.33 (−4.46, −0.87), r₆₁ = +5.20 (+5.00, +0.20), r₄₁ = −5.04 (−4.60, −0.44), and the other independent entries are smaller.", "The largest coefficient for any polarisation of the light and direction of the field is 9.23 pm/V, for light polarised at θ = 41° from z and φ = 64° from x, and a field at θ = 40° from z and φ = 63° from x. The clamped permittivity along that field is 12.1.", "Of that coefficient, taken as positive, the electrons give +8.06 pm/V and the ions +1.17. The ions' largest parts come from the vibrations at 152 cm⁻¹ (+0.85 pm/V, with its kinetic energy 60% on Se, 22% on Ag and 11% on In), 134 cm⁻¹ (+0.64 pm/V, with 63% on Te and 24% on Ag) and 168 cm⁻¹ (−0.57 pm/V, with 49% on Te, 38% on In and 10% on Se).", "The electrons' refractive index n at low frequency is 3.059 for light polarised along b; 3.066 at θ = 1° from z and φ = 0° from x; 3.116 along a (x lies along a, and z is normal to a and b). A field E changes the refractive index n by −n³rE/2.", "The product n³r reaches 266 pm/V, for about the same light and field as r.", "The ratio of n³r to the clamped permittivity along the field reaches 22.1 pm/V, for about the same light and field as r."]}, "run_times": {"this_property": ["r²SCAN DFPT Raman tensors and χ⁽²⁾ with their ground state (8 atoms, 4×4×4 k-mesh, 7×7×7 k-mesh for the density and further k-points of its own for the field's response): 35 min on 16 vCPUs (AMD EPYC).", "r²SCAN+rVV10 finite-difference Γ-point phonons with their ground state (8 atoms, 147 k-points): 3.4 min on 16 vCPUs (AMD EPYC).", "r²SCAN DFPT permittivity and Born charges with their ground state (8 atoms, 147 k-points, further k-points of its own for the field's response): 3.6 min on 16 vCPUs (AMD EPYC).", "Together these used 11 vCPU-hours."]}}